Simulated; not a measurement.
{"formula": "ScNi2In2", "space_group": "P-3m1", "property": "optical response and colour of a metal", "method": {"name": "r²SCAN", "program": "dft", "known_error": "In our tests on 21 metals, its reflectance near 633 nm missed the measured one by 4 percentage points in the median, but by 19 to 28 in copper, TiN and AuAl₂, and in an earlier test by 38 in VN."}, "notes": ["The spectrum is that of independent particles, without local fields or spin–orbit coupling. The free electrons' damping isn't calculated, but taken as 0.1 eV. The transitions between bands are smeared by 0.1 eV, and their lifetimes, which would smooth peaks and dips, are left out.", "A reflectance is a flat surface's at normal incidence, and the colour is that of its mirror reflection in daylight. They and ε are means over polarisations. The film is free-standing and has that mean ε, and the sunlight is AM1.5G. The sphere is far smaller than the wavelength, and a value for a range is a mean over photon energy. The dip is the lowest clear local minimum from 390 to 750 nm, and its place is only rough.", "The lowest plasmon is taken as the first energy at which ε₁ rises through zero with an ε₂ under 2, or under 5 if that zero is sharp. The strongest peak of energy loss can lie far higher. Over 8 eV ε₁ often grazes zero, so the plasmon can be many eV wide, and another zero could have counted. Its energy hasn't been tested against measurement."], "structure": {"cell": {"a": 4.411, "c": 5.205}, "sites": [["Sc", "1a", 0, 0, 0], ["Ni", "2d", "1/3", "2/3", 0.142], ["In", "2d", "1/3", "2/3", 0.6469]], "relaxed_in": "r²SCAN", "starting_structure": "a calculated one from the Alexandria database"}, "values": {"unscreened_plasma_energy_of_free_electrons_eV": 4.43, "least_unscreened_plasma_energy_over_polarisations_eV": 3.81, "polarisation_of_plasmon_and_onset": "along c", "lowest_plasmon_eV": 12.95, "interband_onset_eV": null, "reflectance_percent": {"450 nm": 49, "550 nm": 45, "633 nm": 49, "650 nm": 49}, "permittivity_at_633_nm": {"ε1": 5.0, "ε2": 18}, "dip_in_reflectance": {"wavelength_nm": 520, "reflectance_percent": 43}, "interband_ε2": {"0.5 eV": 27, "0.75 eV": 13, "1 eV": 12, "1.25 eV": 17, "1.5 eV": 18, "2 eV": 18, "3 eV": 16, "5 eV": 8.6}, "colour_CIELAB": {"L*": 74, "a*": 5, "b*": -1, "C*": 5}, "sunlight_absorbed_by_an_opaque_piece_percent": 49, "daylight_through_a_10_nm_film_percent": 28, "width_of_hyperbolic_range_eV": 0.0, "absorption_of_a_small_sphere_in_water_um2_per_um3": {"400 to 700 nm": 13, "700 to 1350 nm": 6.1}, "mean_interband_ε2_from_800_to_2500_nm": 16}, "ground_state": {"method": "r²SCAN", "program": "dft", "energy_above_hull_meV_per_atom": 13, "magnetic_order": "none"}, "notes_on_the_results": {"notes": ["The free electrons' plasma energy is 4.43 eV (3.8 across c and 5.5 along c). The plasmon is given for light polarised along c, where the crystal conducts best. That polarisation's ε₁ first rises through zero at 1.16 eV, but with an ε₂ of 15 that is too damped to count as a plasmon. The lowest zero that is sharp, or has little loss, is the plasmon at 12.95 eV.", "Up to 8 eV, the mean ε₂ of the transitions between bands has a local peak of 19 at 1.7 eV. For light polarised along c, the ε₂ of the transitions between bands is already over 1 at 0.3 eV, the lowest energy that is looked at, so no onset is given. A clear window, in which it stays under 1 just above the plasmon, is looked for only where the plasmon lies under 5 eV.", "At 633 nm, depending on the polarisation, it reflects 48% across c and 50% along c, a contrast of 3 points by the unrounded values.", "The absorption of a small sphere of it in water has no strong, clear peak between 0.5 and 5 eV, but rises to 63 μm² per μm³ by 5 eV. The sphere's plasmon needs ε₁ near −3.5 and a small ε₂.", "From 2.55 eV to 3.13 eV, ε₁ is negative for one polarisation and positive for another, and that is the widest of several such stretches. But to count as hyperbolic it has to be larger in size than ε₂ in both, and no such range is 0.05 eV wide. Within that stretch it comes nearest at 2.88 eV, where ε is 6.6 + 18i across c and −3.4 + 15i along c."]}, "run_times": {"this_property": ["r²SCAN single point with independent-particle optics (5 atoms, 900 k-points, 42 empty bands, k·p interpolation between the k-points): 19 min on 4 vCPUs (AMD EPYC)."]}}